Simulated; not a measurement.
{"formula": "Ta2Ru5B2As", "space_group": "P4/mbm", "property": "electric field gradients and quadrupole couplings", "method": {"name": "r²SCAN", "program": "dft", "known_error": "In our tests on 74 crystals, 83 quadrupole couplings of various elements lay typically 10% from the measured ones, and within 25% four times in five, though small ones can be far off."}, "notes": ["The gradients are for atoms at rest. Vzz is the tensor's principal value of largest size. A coupling is the size of eQVzz/h, for the isotope's tabulated quadrupole moment Q (Stone, IAEA, INDC(NDS)-0833, 2021). A site's number counts its element's sites in the structure's order.", "Spin–orbit coupling is left out, which can move the gradients at and beside Ta. In our tests it moved some heavy elements' by next to nothing, and Bi's in Bi₂Se₃ by over half."], "caution": "Some of these results are doubtful; see the notes after them.", "values": {"sites": {"Ta": {"Vzz_1e21_V_per_m2": 22.9, "asymmetry": 0.84, "isotope": "181Ta", "quadrupole_coupling_size_MHz": 1753, "highest_NQR_line_MHz": 347}, "Ru1": {"Vzz_1e21_V_per_m2": 6.01, "asymmetry": 0.09, "isotope": "101Ru", "quadrupole_coupling_size_MHz": 66.8, "highest_NQR_line_MHz": 20.0}, "Ru2": {"Vzz_1e21_V_per_m2": -4.0, "asymmetry": 0.23, "isotope": "101Ru", "quadrupole_coupling_size_MHz": 44.5, "highest_NQR_line_MHz": 13.2}, "B": {"Vzz_1e21_V_per_m2": -0.26, "asymmetry": 0.4, "isotope": "11B", "quadrupole_coupling_size_MHz": 0.26, "highest_NQR_line_MHz": 0.133}, "As": {"Vzz_1e21_V_per_m2": 6.16, "asymmetry": 0.0, "Vzz_axis": "along c", "isotope": "75As", "quadrupole_coupling_size_MHz": 46.3, "highest_NQR_line_MHz": 23.1}}}, "structure": {"cell": {"a": 9.268, "c": 2.96}, "sites": [["Ta", "4g", 0.1755, 0.6755, 0], ["Ru", "2c", 0, 0.5, 0.5], ["Ru", "8j", 0.0693, 0.2129, 0.5], ["B", "4g", 0.376, 0.876, 0], ["As", "2a", 0, 0, 0]], "relaxed_in": "r²SCAN", "starting_structure": "a guess, made by putting other elements into another crystal's structure, and relaxing or resizing it with learned potentials"}, "ground_state": {"method": "r²SCAN", "program": "dft", "energy_above_hull_meV_per_atom": 0, "magnetic_order": "none"}, "notes_on_the_results": {"notes": ["By Löwdin's projections, As's p orbital along the axis of Vzz holds 1.05 electrons, and the two across it 1.18 each on average. These counts move charge from anions to cations, so they compare only between sites with like neighbours, and to about 0.03 electron. In our tests an imbalance of under 0.2 electron followed the gradient poorly.", "At Ta, Ru1, Ru2 and B, a coarser mesh of k-points may change the gradient by up to a quarter, or by 0.04 × 10²¹ V/m² where it is small.", "Where the asymmetry is near 1, Vzz's sign and axis say little."]}, "run_times": {"this_property": ["r²SCAN single point with electric field gradients, 2 runs (20 atoms): 20 s (352 k-points) and 21 s (700 k-points) on 16 vCPUs (Intel Xeon).", "r²SCAN single point (20 atoms, 352 k-points): 14 s on 16 vCPUs (AMD EPYC).", "Together these used 15 vCPU-minutes."]}}